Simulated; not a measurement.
{"formula": "Sc4Co2Ni", "space_group": "R-3m", "property": "orbital make-up of the electronic states", "method": {"name": "r²SCAN, with Löwdin's projections of the states", "program": "our DFT code", "known_error": "In our tests on 61 crystals, our DFT code and VASP agreed within 0.05 eV on a centre and 1 point on a share nine times in ten, but another choice of orbitals often changes a share by 10 to 60% of itself, and typically moves a centre by 0.1 eV, or by 0.3 for an early metal's d and 0.7 for a metal's p."}, "notes": ["Our DFT code projects the states on free atoms' orbitals, made orthogonal by Löwdin's method, and our own script averages over energy, so counts and shares are approximate.", "A shell's centre is the mean energy of the middle 80% of its filled states, over all its element's atoms, and its marks are the means around their 10% and 90% points. Its count includes its share of the bonds, so a formally empty shell has one too.", "Energies are from the Fermi level, and states are counted down to −12 eV, or −17 for Sc 3d. A shell may have gaps between its marks, so its centre is a mean and needn't be a level. Weight in a distant band can pull a mark far out, and the centre too.", "Densities of states are of both spins, and are converged to about 5%, except beside narrow peaks and in dips. Those at the Fermi level are averaged over about 0.1 eV, so beside a steep edge they take in its tail.", "The rest of the states lies in shells that aren't named, such as most elements' outer s, or in no orbital, as between the atoms. Most metals' empty p shells aren't projected on, so their neighbours' counts and shares take in part of that weight.", "The d shell of Sc is wide enough to take in part of the neighbours' states, so its weight in the filled states and at the Fermi level can be too high.", "The remaining notes are on the crystal's structure and ground state.", "r²SCAN puts the magnetic metals Cr, Fe and Co too low in energy beside many of their compounds, so one that has been made can seem unstable, most of all where that element is among its competing phases."], "caution": "The crystal's structure or ground state is in some doubt; see the notes after the results.", "structure": {"cell": {"a": 4.393, "c": 21.44}, "sites": [["Sc", "6c", 0, 0, 0.1271], ["Sc", "6c", 0, 0, 0.3785], ["Co", "6c", 0, 0, 0.2541], ["Ni", "3a", 0, 0, 0]], "relaxed_in": "r²SCAN", "starting_structure": "a calculated one from the Alexandria database"}, "values": {"filled_shells": {"Sc 3d": {"electrons_per_atom": 1.9, "centre_eV": -1.69, "lower_mark_eV": -3.3, "upper_mark_eV": -0.4}, "Co 3d": {"electrons_per_atom": 8.0, "centre_eV": -1.61, "lower_mark_eV": -2.5, "upper_mark_eV": -0.9}, "Ni 3d": {"electrons_per_atom": 8.8, "centre_eV": -2.18, "lower_mark_eV": -2.9, "upper_mark_eV": -1.2}}, "states_at_the_fermi_level_per_eV_per_atom": 0.55, "mean_states_per_eV_per_atom_in_ranges_from_the_fermi_level": {"−1.5 to 0 eV": 1.36, "−0.3 to 0 eV": 0.5, "0 to 0.3 eV": 0.52, "0 to 1.5 eV": 0.84}, "shares_at_the_fermi_level_percent": {"Sc 3d": 49, "Co 3d": 16, "Ni 3d": 4, "the rest": 31}, "states_at_the_fermi_level_per_eV_per_atom_of_its_element": {"Sc 3d": 0.47, "Co 3d": 0.3, "Ni 3d": 0.14}}, "ground_state": {"method": "r²SCAN", "program": "our DFT code", "energy_above_hull_meV_per_atom": 94, "magnetic_order": "antiferromagnetic"}, "notes_on_the_results": {"notes": ["Within 1.5 eV of the Fermi level the density of states, per eV and atom and averaged over about 0.1 eV, is highest (3.26) at −1.25 eV. It stays above half of that from −1.88 to −1.07 eV, which reaches beyond those 1.5 eV. Within 1.5 eV of the Fermi level it is lowest (0.47) at −0.20 eV.", "The remaining notes are on the crystal's structure and ground state.", "Only some starts reach its moments, and DFT often gives such a metal moments that the real one lacks, so this one's may not be real."]}, "run_times": {"this_property": ["Our DFT code, r²SCAN single point with density of states (14 atoms, 200 k-points, 1,215-point k-mesh for the density of states, spin-polarised): 1.9 min on 16 vCPUs (AMD EPYC)."]}}